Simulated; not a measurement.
{"formula": "La2P3", "space_group": "R-3m", "property": "relaxed structure and formation energy", "method": {"name": "r²SCAN", "program": "dft", "known_error": "On compounds other than oxides and halides in our tests, it missed measured formation enthalpies by 0.06 eV per atom and volumes by 1.6% on average. Its competing phases and elements may have used any of our builds. Put on one zero, their energies agreed within 0.13 meV per atom in nine of ten, but about one magnetic run in fifty ended in another state."}, "notes": ["A learned potential took the relaxation's first steps, and DFT finished it. No distortion of lower symmetry was looked for, except any that an order of spins or orbitals brings, so the crystal may be unstable against one.", "The hull is built from a list of measured and predicted phases of these elements, in the same method. Most of those were relaxed by a learned potential and then loosely by DFT, which in a few left the potential's cell as it was.", "The states at the Fermi level are averaged over about 0.1 eV.", "A label such as P1 counts that element's sites, in the structure's order.", "The formation energy is relative to double hcp La and black P (measured enthalpies usually start from red P or else from white P, which lies higher).", "Our list of phases has no other structure of this formula, so none was compared."], "structure": {"cell": {"a": 4.228, "c": 22.83}, "sites": [["La", "6c", 0, 0, 0.4112], ["P", "3a", 0, 0, 0], ["P", "6c", 0, 0, 0.1692]], "relaxed_in": "r²SCAN", "before_relaxation": {"source": "a calculated one from the Alexandria database", "space_group": "R-3m", "cell": {"a": 4.213, "c": 22.715}, "sites": [["La", "6c", 0, 0, 0.4112], ["P", "3a", 0, 0, 0], ["P", "6c", 0, 0, 0.1688]]}}, "values": {"formation_energy_eV_per_atom": -1.351, "energy_above_hull_meV_per_atom": 143, "cohesive_energy_eV_per_atom": 4.95, "band_gap_eV": 0.0, "states_at_fermi_level_per_eV_per_atom": 0.24, "unenhanced_sommerfeld_coefficient_mJ_per_K2_per_mol_of_atoms": 0.57, "density_g_per_cm3": 5.23, "volume_Å3_per_atom": 23.56, "magnetic_order": "none", "dimensions_of_bonding": 3, "is_polar": false, "nearest_neighbours_Å": {"P–P": 2.44, "La–P": 3.02}, "neighbours": {"La": "9 P (3 at 3.02, 3 at 3.14 and 3 at 3.21 Å)", "P1": "6 La at 3.02 Å", "P2": "3 P at 2.44 Å and 6 La (3 at 3.14 and 3 at 3.21 Å)"}, "lowest_mixture_of_other_formulas": [{"formula": "LaP2", "space_group": "Cc", "share_of_atoms": 0.6, "formation_energy_eV_per_atom": -1.275, "structure_is_from": "the Materials Project"}, {"formula": "LaP", "space_group": "Fm-3m", "share_of_atoms": 0.4, "formation_energy_eV_per_atom": -1.823, "structure_is_from": "the Materials Project"}], "energy_above_that_mixture_meV_per_atom": 143}, "notes_on_the_results": {"notes": ["Through its 9 P, La shares faces with 7 La, edges with 9 La, and corners with 3 La.", "No lower state came from starting with parallel spins."]}, "run_times": {"relaxation_and_ground_state": ["The learned potential PET-MAD, first guess at the structure, which DFT may not use (5 atoms): 10 s on 4 vCPUs (AMD EPYC).", "r²SCAN single point, 5 runs (5 atoms): from 8 s (338 k-points, light settings) to 17 s (338 k-points, spin-polarised, light settings) on 4 vCPUs (Intel Xeon), summing to 60 s.", "r²SCAN relaxation (5 atoms, 392 k-points, 5 steps): 16 s on 4 vCPUs (Intel Xeon).", "r²SCAN single point with band energies (5 atoms, 400 k-points, bands at 213 k-points): 22 s on 4 vCPUs (Intel Xeon).", "Together these used 7.2 vCPU-minutes."]}}